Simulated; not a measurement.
{"formula": "C16H9NO6", "space_group": "Pc", "property": "relaxed structure and formation energy", "method": {"name": "r²SCAN+rVV10", "program": "dft", "known_error": "On molecular and organic crystals with hydrogen in our tests, none with a Hubbard U, it put 14 formation energies 0.1 eV per atom below their measured enthalpies, and made volumes 5% too small, on average. Its competing phases and elements may have used any of our builds. Put on one zero, their energies agreed within 0.13 meV per atom in nine of ten, but about one magnetic run in fifty ended in another state."}, "notes": ["The hull is built from a list of measured and predicted phases of these elements, in the same method. Most of those were relaxed by a learned potential and then loosely by DFT, which in a few left the potential's cell as it was.", "The formation energy leaves out zero-point energy, which matters with so much hydrogen.", "The cohesive energy is relative to free atoms, and not to free molecules.", "An organic compound can lie far above the hull and still keep, since its bonds change only over high barriers.", "The groups are judged by their atoms' distances, and leave out bonds to metals.", "A label such as C1 counts that element's sites, in the structure's order.", "The formation energy is relative to graphite, H₂ molecules, O₂ molecules and N₂ molecules.", "Our list of phases has no other structure of this formula, so none was compared."], "caution": "Some of these results are doubtful; see the notes after them.", "structure": {"cell": {"a": 5.588, "b": 7.27, "c": 15.411, "beta": 92.25}, "sites": [["C", "2a", 0, 0.0023, 0], ["C", "2a", 0.013, 0.501, 0.1702], ["C", "2a", 0.0551, 0.0055, 0.5897], ["C", "2a", 0.0904, 0.1157, 0.3529], ["C", "2a", 0.1466, 0.1011, 0.4456], ["C", "2a", 0.2559, 0.0985, 0.622], ["C", "2a", 0.3464, 0.198, 0.479], ["C", "2a", 0.4048, 0.1937, 0.5668], ["C", "2a", 0.5735, 0.3193, 0.152], ["C", "2a", 0.6416, 0.3957, 0.2314], ["C", "2a", 0.6623, 0.2358, 1.0005], ["C", "2a", 0.7338, 0.0689, 0.8701], ["C", "2a", 0.7296, 0.3253, 0.0835], ["C", "2a", 0.7988, 0.1028, 0.9601], ["C", "2a", 0.8616, 0.4831, 0.2389], ["C", "2a", 0.9477, 0.4192, 0.0919], ["H", "2a", 0.0653, 0.4251, 0.0377], ["H", "2a", 0.1822, 0.4291, 0.6799], ["H", "2a", 0.296, 0.0977, 0.6915], ["H", "2a", 0.4528, 0.2764, 0.4347], ["H", "2a", 0.4039, 0.2481, 0.1445], ["H", "2a", 0.4393, 0.2451, 0.906], ["H", "2a", 0.5618, 0.2659, 0.5928], ["H", "2a", 0.5278, 0.3846, 0.2862], ["H", "2a", 0.9419, 0.0609, 0.1356], ["O", "2a", 0.1075, 0.3367, 0.8268], ["O", "2a", 0.2066, 0.1949, 0.3002], ["O", "2a", 0.4615, 0.3007, 0.9659], ["O", "2a", 0.5581, 0.1344, 0.8306], ["O", "2a", 0.8553, 0.4828, 0.3881], ["O", "2a", 0.8782, 0.0375, 0.3216], ["N", "2a", 0.9464, 0.4517, 0.8237]], "relaxed_in": "r²SCAN+rVV10", "before_relaxation": {"source": "a measured one from the Crystallography Open Database", "space_group": "Pc", "cell": {"a": 5.553, "b": 7.692, "c": 15.676, "beta": 92.81}, "sites": [["C", "2a", 0, 0.006, 0], ["C", "2a", 0.0156, 0.4892, 0.1685], ["C", "2a", 0.0545, 0.0056, 0.5881], ["C", "2a", 0.088, 0.101, 0.3547], ["C", "2a", 0.1427, 0.094, 0.4469], ["C", "2a", 0.2473, 0.102, 0.6196], ["C", "2a", 0.3359, 0.1929, 0.4797], ["C", "2a", 0.39, 0.1949, 0.5661], ["C", "2a", 0.5885, 0.3024, 0.1512], ["C", "2a", 0.6552, 0.3748, 0.2292], ["C", "2a", 0.6705, 0.2351, 0.9997], ["C", "2a", 0.7348, 0.0781, 0.871], ["C", "2a", 0.7385, 0.3165, 0.0831], ["C", "2a", 0.8006, 0.1074, 0.9604], ["C", "2a", 0.8694, 0.4661, 0.2363], ["C", "2a", 0.9509, 0.4125, 0.0917], ["H", "2a", 0.0518, 0.4227, 0.0439], ["H", "2a", 0.1582, 0.4403, 0.6738], ["H", "2a", 0.2851, 0.1066, 0.68], ["H", "2a", 0.4285, 0.2608, 0.4417], ["H", "2a", 0.4389, 0.2405, 0.1433], ["H", "2a", 0.4545, 0.251, 0.91], ["H", "2a", 0.5274, 0.2595, 0.588], ["H", "2a", 0.5537, 0.3636, 0.2767], ["H", "2a", 0.9547, 0.0546, 0.1268], ["O", "2a", 0.1082, 0.3552, 0.8223], ["O", "2a", 0.2023, 0.1751, 0.3028], ["O", "2a", 0.4725, 0.3066, 0.965], ["O", "2a", 0.5606, 0.1414, 0.8317], ["O", "2a", 0.8566, 0.4778, 0.3826], ["O", "2a", 0.88, 0.022, 0.3231], ["N", "2a", 0.951, 0.4653, 0.8198]]}}, "values": {"formation_energy_eV_per_atom": -0.231, "energy_above_hull_meV_per_atom": 335, "cohesive_energy_eV_per_atom": 5.43, "band_gap_eV": 1.8, "gap_is_direct": false, "least_direct_gap_eV": 1.97, "density_g_per_cm3": 1.65, "volume_Å3_per_atom": 9.77, "magnetic_order": "none", "covalent_groups_of_non_metals_per_formula_unit": {"C16H9NO6": 1}, "dimensions_of_bonding": 0, "is_polar": true, "nearest_neighbours_Å": {"H–O": 1.01, "C–H": 1.08, "C–O": 1.21, "O–N": 1.23, "C–C": 1.38}, "neighbours": {"C1, C5, C13 and C14": "3 C at 1.39 to 1.47 Å", "C2, C3, C6, C7, C8, C9, C10 and C16": "1 H at 1.08 to 1.09 Å and 2 C at 1.38 to 1.41 Å (C–C–C 118 to 121°)", "C4": "2 O at 1.21 and 1.38 Å and 1 C at 1.45 Å", "C11": "1 O at 1.31 Å and 2 C at 1.39 and 1.47 Å", "C12": "2 O at 1.23 and 1.36 Å and 1 C at 1.44 Å", "C15": "2 C at 1.38 and 1.39 Å and 1 N at 1.45 Å", "H1, H2, H3, H4, H5, H7, H8 and H9": "1 C at 1.08 to 1.09 Å", "H6": "1 O at 1.01 Å, facing 1 O at 1.58 Å (O–H···O 147°)", "O1 and O5": "1 N at 1.23 Å", "O2 and O4": "1 C at 1.21 to 1.23 Å", "O3": "1 H at 1.01 Å and 1 C at 1.31 Å", "O6": "2 C at 1.36 and 1.38 Å (124° apart)", "N": "2 O at 1.23 Å (124° apart) and 1 C at 1.45 Å"}, "lowest_mixture_of_other_formulas": [{"formula": "C", "share_of_atoms": 0.453}, {"formula": "NH4HCO3", "space_group": "Pccn", "share_of_atoms": 0.312, "formation_energy_eV_per_atom": -0.965, "structure_is_from": "the Materials Project"}, {"formula": "H2O", "space_group": "R-3", "share_of_atoms": 0.188, "formation_energy_eV_per_atom": -1.067, "structure_is_from": "the Materials Project"}, {"formula": "CO2", "space_group": "Pa-3", "share_of_atoms": 0.047, "formation_energy_eV_per_atom": -1.384, "structure_is_from": "the Materials Project"}], "energy_above_that_mixture_meV_per_atom": 335}, "measured": ["Measured at 298 K: a = 5.553 Å, b = 7.692 Å, c = 15.676 Å and β = 92.81° (Kakou-Yao et al., Zeitschrift für Kristallographie - New Crystal Structures 214, 481, 1999; COD 8101565). The relaxed volume is 6.5% smaller. In the measured cell, the relaxed fractional coordinates put every atom but H within 0.18 Å of its measured place, and every H within 0.26 Å. A measured place of H is often rough, above all where it was found with X-rays, which hardly see H and put it too near the atom that it is bonded to."], "notes_on_the_results": {"notes": ["DFT reaches this structure both by itself and after a learned potential has taken the relaxation's first steps. No distortion of lower symmetry was looked for, except any that an order of spins or orbitals brings, so the crystal may be unstable against one.", "Its volume ends 6% smaller than in the measured structure from which it began. The calculation leaves out thermal and zero-point expansion.", "The strongest bonds, judged by their lengths, form separate C₁₆H₉O₆N groups, and the shortest contact between those is H–O at 2.28 Å. Between atoms other than H it is O–O at 2.87 Å.", "No moments survive from a start with parallel spins.", "The band gap is indirect, from the zone-boundary point k = (0, 0.5, 0) to the zone-boundary point k = (0.5, 0, 0). The least direct gap lies at the zone-boundary point k = (0, 0.5, 0). Here k is in the reciprocal axes of the conventional cell.", "In our tests on crystals of molecules, so narrow a gap in r²SCAN+rVV10 was typically 25 to 40% narrower than HSE06's, which may itself be too narrow."]}, "run_times": {"relaxation_and_ground_state": ["The learned potential PET-MAD, first guess at the structure, which DFT may not use (64 atoms): 30 s on 4 vCPUs (Intel Xeon).", "r²SCAN+rVV10 single point, 2 runs (64 atoms, spin-polarised): 17 s (18 k-points) and 28 s (12 k-points) on 16 vCPUs.", "r²SCAN+rVV10 relaxation, 4 runs (64 atoms): from 11 s (18 k-points, 2 steps) to 50 s (12 k-points, 14 steps) on 16 vCPUs, summing to 1.7 min.", "r²SCAN+rVV10 single point with band energies, 2 runs (64 atoms, 18 k-points): 18 s (bands at 20 k-points) and 31 s (bands at 42 k-points) on 16 vCPUs.", "Together these used 54 vCPU-minutes."]}}